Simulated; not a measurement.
{"formula": "Ca5PbTe6", "space_group": "C2/m", "property": "electric field gradients and quadrupole couplings", "method": {"name": "r²SCAN+rVV10", "program": "dft", "known_error": "In our tests on 74 crystals, 83 quadrupole couplings of various elements lay typically 10% from the measured ones, and within 25% four times in five, though small ones can be far off."}, "notes": ["The gradients are for atoms at rest. Vzz is the tensor's principal value of largest size. A coupling is the size of eQVzz/h, for the isotope's tabulated quadrupole moment Q (Stone, IAEA, INDC(NDS)-0833, 2021). A site's number counts its element's sites in the structure's order.", "Spin–orbit coupling is left out, which can move the gradients at and beside Pb and Te. In our tests it moved some heavy elements' by next to nothing, and Bi's in Bi₂Se₃ by over half.", "We haven't compared a gradient at Pb with measurement, so the known error doesn't cover it.", "The remaining notes are on the crystal's structure and ground state.", "The gap in r²SCAN+rVV10 is typically 20 to 30% too narrow, by our tests.", "With spin–orbit coupling a gap in r²SCAN+rVV10 is usually too narrow, so it needn't be nearer the real one than the gap without."], "values": {"sites": {"Ca1": {"Vzz_1e21_V_per_m2": -0.174, "asymmetry": 0.71, "Vzz_axis": "towards a neighbouring Te", "isotope": "43Ca", "quadrupole_coupling_size_MHz": 0.171, "highest_NQR_line_MHz": 0.035}, "Ca2": {"Vzz_1e21_V_per_m2": 0.104, "asymmetry": 0.27, "Vzz_axis": "at 80° to its shortest bond (to Te)", "isotope": "43Ca", "quadrupole_coupling_size_MHz": 0.103, "highest_NQR_line_MHz": 0.022}, "Ca3": {"Vzz_1e21_V_per_m2": -0.051, "asymmetry": 0.28, "Vzz_axis": "at 49° to its shortest bond (to Te)", "isotope": "43Ca", "quadrupole_coupling_size_MHz": 0.05, "highest_NQR_line_MHz": 0.011}, "Pb": {"Vzz_1e21_V_per_m2": 0.38, "asymmetry": 0.27}, "Te1": {"Vzz_1e21_V_per_m2": 8.65, "asymmetry": 0.11}, "Te2": {"Vzz_1e21_V_per_m2": 8.92, "asymmetry": 0.06}}}, "structure": {"cell": {"a": 7.815, "b": 13.535, "c": 7.811, "beta": 109.47}, "sites": [["Ca", "2a", 0, 0, 0], ["Ca", "4g", 0, 0.3357, 0], ["Ca", "4h", 0, 0.1674, 0.5], ["Pb", "2d", 0, 0.5, 0.5], ["Te", "4i", 0.2461, 0, 0.7516], ["Te", "8j", 0.2467, 0.1688, 0.247]], "relaxed_in": "r²SCAN+rVV10", "starting_structure": "a calculated one from the Alexandria database"}, "ground_state": {"method": "r²SCAN+rVV10", "program": "dft", "energy_above_hull_meV_per_atom": 11, "magnetic_order": "none"}, "run_times": {"this_property": ["r²SCAN+rVV10 single point with electric field gradients (12 atoms, 5×5×5 k-mesh): 24 s on 16 vCPUs (Intel Xeon)."]}}